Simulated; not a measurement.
{"formula": "TlCaErBr6", "space_group": "P-31c", "property": "refractive index and optical absorption", "method": {"name": "r²SCAN+rVV10 by independent particles, moved to HSE06's gap, without excitons, local fields, phonons or spin–orbit coupling", "program": "our DFT code", "known_error": "We have no test with 4f electrons held in the core, and in our tests on 54 other crystals with direct gaps over 1.2 eV, it missed the refractive index measured below the gap by 3% on average."}, "notes": ["If p, d or f levels of Tl form a band edge, spin–orbit coupling mixes them, which can shrink the spread between polarisations. The 4f electrons of Er are held in the core, so every transition from or to them is missing, and the real crystal can absorb light below these onsets.", "The onsets share the error of HSE06's gap. In our tests on ten halides of Tl or Pb, HSE06 without spin–orbit coupling missed the measured gap by 0.3 eV on average, either way.", "In our tests on five halides of Tl or Pb, HSE06's gap with the coupling was 0.4 to 1.0 eV narrower than the measured one.", "The remaining notes are on the crystal's structure and ground state.", "Er is calculated as trivalent, with its 4f electrons held in the core, so their moment and levels are left out. Its PAW file is pslibrary's, regenerated with an added f projector that was set by agreement with VASP.", "The gap in r²SCAN+rVV10 is usually too narrow, but the 4f levels that are left out, above all Pr's and Tb's, can really lie inside a wide gap, and make the real one narrower still.", "With spin–orbit coupling a gap in r²SCAN+rVV10 is usually too narrow, so it needn't be nearer the real one than the gap without.", "The ground state's values with spin–orbit coupling are our DFT code's without it, plus the changes that VASP finds in r²SCAN, since our DFT code can't add it with our PAW files that hold 4f electrons in the core."], "caution": "Some of these results are doubtful; see the notes after them.", "structure": {"cell": {"a": 7.331, "c": 13.657}, "sites": [["Tl", "2b", 0, 0, 0], ["Ca", "2c", "1/3", "2/3", 0.25], ["Er", "2d", "2/3", "1/3", 0.25], ["Br", "12i", 0.0117, 0.378, 0.6317]], "relaxed_in": "r²SCAN+rVV10", "starting_structure": "a calculated one from the Alexandria database"}, "values": {"refractive_index_at_long_wavelengths": 1.86, "electronic_permittivity": 3.48, "refractive_index_at_589_nm": 1.91, "refractive_index_at_589_nm_by_polarisation": {"across c": 1.92, "along c": 1.91}, "birefringence_at_long_wavelengths": 0.007, "birefringence_at_589_nm": 0.006, "abbe_number": 25, "onset_of_direct_absorption_at_1_per_μm_eV": 4.92, "onset_above_band_gap_eV": 0.27, "onset_of_direct_absorption_at_10_per_μm_eV": 5.13, "direct_absorption_at_589_nm_per_μm": 0, "efficiency_of_an_ideal_solar_cell_0.5_μm_thick_by_direct_absorption_percent": 0.0}, "ground_state": {"method": "r²SCAN+rVV10", "program": "our DFT code", "energy_above_hull_meV_per_atom": 19, "magnetic_order_without_4f_moments": "none"}, "notes_on_the_results": {"notes": ["Every transition is moved up by 0.57 eV, which makes the least direct gap 4.86 eV, as in HSE06. The band gap in HSE06 is 4.64 eV, and without phonons nothing is absorbed between the two.", "The transition across r²SCAN+rVV10's least direct gap, at Γ, is allowed: its Kane energy 2|p|²/m is 1.17 eV, as a mean over polarisations (1.8 across c and 0.00 along c). That is summed over the 2 transitions within about 0.03 eV of the lowest.", "Some polarisation reaches 1 per μm at 4.89 eV, and at 5.00 eV all of them do, a spread of 0.10 eV. By axis, it is first reached at 4.89 eV across c and 5.00 eV along c.", "Up to 12 eV, the mean ε₂, smoothed by 0.1 eV, has peaks of 2.8 at 5.3 eV, 5.9 at 6.2 eV, 3.8 at 8.4 eV and 3.8 at 9.2 eV.", "Spin–orbit coupling, which is left out, narrows the least direct gap by an estimated 0.38 eV, and may move the onsets by as much.", "The remaining notes are on the crystal's structure and ground state.", "The ground state's band edges weren't searched for again with spin–orbit coupling, so its gap with that may be too wide."]}, "run_times": {"this_property": ["Our DFT code, HSE06 single point with band energies (18 atoms, 12 k-points, bands at 2 k-points): 2.4 min on 16 vCPUs (Intel Xeon).", "Our DFT code, r²SCAN+rVV10 single point with independent-particle optics (18 atoms, 32 k-points, 204 bands, k·p interpolation between the k-points): 3.5 min on 4 vCPUs (Intel Xeon).", "Our DFT code, r²SCAN+rVV10 single point with independent-particle optics (18 atoms, 32 k-points, 1 k-point for the optics, 71 empty bands): 85 s on 4 vCPUs (Intel Xeon).", "Together these used 57 vCPU-minutes."]}}